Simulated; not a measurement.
{"formula": "C14H12Br2O6Zn", "space_group": "C2/c", "property": "band gap", "method": {"name": "HSE06, without phonons or spin–orbit coupling, but for the values that name the coupling", "program": "dft", "known_error": "In our tests on crystals of molecules or rare-gas atoms, HSE06's gap was 2 to 4.6 eV narrower than our G₀W₀'s and 3.8 narrower than one measured band gap, though 0.3 above one edge of absorption."}, "notes": ["Coordinates of k are in the reciprocal axes of the conventional cell."], "values": {"band_gap_eV": 4.42, "gap_type": "direct", "valence_top_at": "zone-boundary point k = (0.5, 0.5, −0.5)", "conduction_bottom_at": "zone-boundary point k = (0.5, 0.5, −0.5)", "least_direct_gap_eV": 4.42, "band_gap_with_spin_orbit_eV": 4.41}, "structure": {"cell": {"a": 26.244, "b": 4.995, "c": 11.915, "beta": 104.89}, "sites": [["Zn", "4e", 0, 0.0543, 0.25], ["H", "8f", 0.0322, 0.2284, 0.5854], ["H", "8f", 0.0442, 0.389, 0.707], ["H", "8f", 0.0617, 0.3544, 0.0878], ["H", "8f", 0.1265, 0.0265, 0.1926], ["H", "8f", 0.1476, 0.4414, 0.8288], ["H", "8f", 0.2118, 0.1001, 0.9301], ["C", "8f", 0.0628, 0.3691, 0.3959], ["C", "8f", 0.0956, 0.3072, 0.0559], ["C", "8f", 0.1013, 0.426, 0.9541], ["C", "8f", 0.1315, 0.1187, 0.1138], ["C", "8f", 0.143, 0.3493, 0.9081], ["C", "8f", 0.1729, 0.0478, 0.0673], ["C", "8f", 0.1791, 0.159, 0.9646], ["O", "8f", 0.0306, 0.2215, 0.6676], ["O", "8f", 0.0332, 0.2497, 0.4468], ["O", "8f", 0.0598, 0.3175, 0.2885], ["Br", "8f", 0.2213, 0.2123, 0.6484]], "relaxed_in": "r²SCAN+rVV10", "starting_structure": "a measured one from the Crystallography Open Database"}, "ground_state": {"method": "r²SCAN+rVV10", "program": "dft", "energy_above_hull_meV_per_atom": 201, "band_gap_eV": 3.65, "magnetic_order": "none"}, "notes_on_the_results": {"notes": ["The valence bands are as high at a point near k = (0.92, 0.44, −0.06), to within 0.01 eV.", "The gap with spin–orbit coupling is HSE06's, less the 0.01 eV that the coupling takes from the gap in r²SCAN on this structure."]}, "run_times": {"this_property": ["HSE06 single point with band energies (70 atoms, 10 k-points, bands at 5 k-points): 27 s on 32 vCPUs (AMD EPYC).", "r²SCAN single point, 2 runs (70 atoms): 12 s (15 k-points) and 35 s (60 k-points) on 16 vCPUs (Intel Xeon).", "r²SCAN single point with band energies, 4 runs (70 atoms, 15 k-points): from 14 s (bands at 10 k-points) to 30 s (bands at 42 k-points) on 16 vCPUs (Intel Xeon), summing to 94 s.", "r²SCAN+SOC single point with band energies (70 atoms, 15 k-points, with a search for the band edges over many further k-points): 63 s on 16 vCPUs (Intel Xeon).", "Together these used 69 vCPU-minutes.", "Of these, the runs added for a study of the band edges with spin–orbit coupling (methods run: r²SCAN, r²SCAN+SOC) used 54 vCPU-minutes.", "A calculation may also rest on runs that weren't added for it."]}}